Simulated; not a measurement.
{"formula": "PaAmO4", "space_group": "P4/mmm", "property": "relaxed structure and formation energy", "method": {"name": "r²SCAN", "program": "dft", "known_error": "On compounds of Pa to Cm in our tests, with or without rVV10, it missed over 50 measured formation enthalpies by 0.07 to 0.08 eV per atom and 147 volumes by 2.2% on average."}, "notes": ["DFT took every step of the relaxation. No distortion of lower symmetry was looked for, except any that an order of spins or orbitals brings, so the crystal may be unstable against one.", "The values with spin–orbit coupling rest on a further run, with no atom moved and the spins started along c. All the others leave it out. With Pa to Cm we haven't tested the coupling's effect on the formation energy against measurement, and it can differ much between functionals and between programs.", "The hull is built from a list of measured and predicted phases of these elements, in the same method. Most of those were relaxed by a learned potential and then loosely by DFT, which in a few left the potential's cell as it was.", "In our tests the cohesive energies of Th to Cm missed by up to 1 eV per atom.", "The density takes Am's mass number as 243.", "Nearly all the compounds of Am from which the hull is built are copies of like elements' compounds, so a missing competing phase is likelier than usual.", "Few compounds of Pa have been made, so a missing competing phase is likelier than usual.", "A partly filled 5f shell has several states in r²SCAN, and a calculation can end in one that is up to 0.1 eV per atom above the lowest, with another gap and another ranking of the magnetic orders. In our tests against measurement, r²SCAN bound trivalent americium too weakly, by about 0.8 eV for each Am atom, and tetravalent by 0.4. So it can make americium divalent where it really isn't.", "The moments on americium are the spins alone, without the orbital moment. In trivalent americium, the usual kind, the orbital moment cancels the spin, so americium may really have no moment.", "Its gap is called direct or indirect in the zone of the magnetic cell, which is twice as large as the crystal's primitive cell and folds its bands. r²SCAN puts the filled 5f levels of americium too high and the empty ones too low, so the real gap may be much wider than r²SCAN's, as it was by 1.5 to 2 eV in our tests of three dioxides.", "Its two gaps alone don't show whether spin–orbit coupling has inverted the bands.", "With spin–orbit coupling a gap in r²SCAN is usually too narrow, unless the bands are inverted, so it needn't be nearer the real one than the gap without.", "r²SCAN can choose the wrong magnetic order, or give one to a crystal that really has none."], "values": {"formation_energy_eV_per_atom": -3.773, "energy_above_hull_meV_per_atom": 13, "cohesive_energy_eV_per_atom": 7.11, "band_gap_eV": 0.67, "gap_is_direct": false, "least_direct_gap_eV": 0.88, "density_g_per_cm3": 11.1, "volume_Å3_per_atom": 13.41, "magnetic_order": "antiferromagnetic", "kind_of_order_is_decided_in_this_method": true, "net_moment_μB_per_formula_unit": 0.0, "formation_energy_with_spin_orbit_eV_per_atom": -3.808, "band_gap_with_spin_orbit_eV": 0.36, "dimensions_of_bonding": 3, "is_polar": false, "nearest_neighbours_Å": {"Pa–O": 2.31, "Am–O": 2.41}, "neighbours": {"Pa": "8 O at 2.31 Å [PaO₈ cube]", "Am": "8 O at 2.41 Å [AmO₈ cube]", "O": "2 Pa at 2.31 Å and 2 Am at 2.41 Å"}, "shortest_distances_of_other_pairs_Å": {"Pa–Pa": 3.83, "Am–Am": 3.83, "Pa–Am": 3.85}, "lowest_mixture_of_other_formulas": [{"formula": "Pa2Am3O10", "space_group": "C2/m", "share_of_atoms": 0.625, "formation_energy_eV_per_atom": -3.66, "structure_is_by_analogy": true}, {"formula": "Pa2AmO6", "space_group": "P-3m1", "share_of_atoms": 0.375, "formation_energy_eV_per_atom": -3.813, "structure_is_by_analogy": true}], "energy_above_that_mixture_meV_per_atom": -56}, "structure": {"cell": {"a": 3.829, "c": 5.488}, "sites": [["Pa", "1a", 0, 0, 0], ["Am", "1d", 0.5, 0.5, 0.5], ["O", "4i", 0, 0.5, 0.2343]], "relaxed_in": "r²SCAN", "before_relaxation": {"source": "a guess, made by putting other elements into another crystal's structure, with its cell estimated from like compounds, by learned potentials and a fit to DFT's volumes", "space_group": "P4/mmm", "cell": {"a": 3.827, "c": 5.481}, "sites": [["Pa", "1a", 0, 0, 0], ["Am", "1d", 0.5, 0.5, 0.5], ["O", "4i", 0, 0.5, 0.237]]}}, "notes_on_the_results": {"notes": ["Through its 8 O, Pa shares edges with 4 Pa and 8 Am. Through its 8 O, Am shares edges with 8 Pa and 4 Am.", "The formation energy is relative to tetragonal Pa, distorted double hcp Am (antiferromagnetic in r²SCAN, unlike the real metal) and O₂ molecules.", "The crystal lies 13 meV per atom above another structure of this formula, one built by analogy with a form of NdPaO₄, in space group R-3m. That structure has a formation energy of −3.786 eV per atom and 13.6 Å³ per atom, and is listed with 6 atoms in its primitive cell. On its own mesh of k-points, that structure's gap is 0.8 eV in r²SCAN (a full calculation may find another magnetic order, and a gap that differs by about 1 eV).", "The relaxed crystal is itself among the listed phases, one built by analogy with a form of PaPuO₄.", "Protactinium and americium have no stable isotopes, so this crystal is radioactive."]}, "run_times": {"relaxation_and_ground_state": ["r²SCAN single point, 14 runs (spin-polarised): from 12 s (6 atoms, 108 k-points) to 70 s (6 atoms, 500 k-points) on 4 vCPUs (Intel Xeon), summing to 7.5 min.", "r²SCAN relaxation (6 atoms, 216 k-points, spin-polarised, 7 steps): 71 s on 4 vCPUs (Intel Xeon).", "r²SCAN single point with band energies, 3 runs (12 atoms, 250 k-points, spin-polarised): from 19 s (bands at 22 k-points) to 29 s (bands at 144 k-points) on 16 vCPUs (Intel Xeon), summing to 69 s.", "r²SCAN single point with band energies (12 atoms, 80 k-points, bands at 12 k-points, spin-polarised): 39 s on 4 vCPUs (Intel Xeon).", "r²SCAN+SOC single point with band energies, 2 runs (12 atoms, 80 k-points): 2.4 min (bands at 12 k-points) and 4.9 min (with a search for the band edges over many further k-points) on 16 vCPUs (Intel Xeon).", "Together these used 2.9 vCPU-hours."]}}